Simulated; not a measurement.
{"formula": "C14H16N2O3", "space_group": "P-1", "property": "relaxed structure and formation energy", "method": {"name": "r²SCAN+rVV10", "program": "dft", "known_error": "On molecular and organic crystals with hydrogen in our tests, none with a Hubbard U, it put 14 formation energies 0.1 eV per atom below their measured enthalpies, and made volumes 5% too small, on average. Its competing phases and elements may have used any of our builds. Put on one zero, their energies agreed within 0.13 meV per atom in nine of ten, but about one magnetic run in fifty ended in another state."}, "notes": ["The hull is built from a list of measured and predicted phases of these elements, in the same method. Most of those were relaxed by a learned potential and then loosely by DFT, which in a few left the potential's cell as it was.", "The formation energy leaves out zero-point energy, which matters with so much hydrogen.", "The cohesive energy is relative to free atoms, and not to free molecules.", "An organic compound can lie far above the hull and still keep, since its bonds change only over high barriers.", "The groups are judged by their atoms' distances, and leave out bonds to metals.", "A label such as C1 counts that element's sites, in the structure's order.", "The formation energy is relative to graphite, H₂ molecules, O₂ molecules and N₂ molecules.", "Our list of phases has no other structure of this formula, so none was compared.", "In a crystal of molecules, the gap in r²SCAN+rVV10 was typically 35 to 45% narrower than by G₀W₀ in our tests."], "structure": {"cell": {"a": 7.411, "b": 8.313, "c": 11.411, "alpha": 69.87, "beta": 84.88, "gamma": 66.7}, "sites": [["C", "2i", 0.0001, 0.1291, 0.1325], ["C", "2i", 0.1263, 0.6841, 0.9524], ["C", "2i", 0.2046, 0.2561, 0.7133], ["C", "2i", 0.2344, 0.5009, 0.5406], ["C", "2i", 0.2411, 0.5247, 0.9197], ["C", "2i", 0.2504, 0.932, 0.5418], ["C", "2i", 0.2516, 0.4078, 0.4579], ["C", "2i", 0.2518, 0.6751, 0.4974], ["C", "2i", 0.285, 0.4846, 0.3316], ["C", "2i", 0.2916, 0.7477, 0.3733], ["C", "2i", 0.3049, 0.373, 0.2516], ["C", "2i", 0.3075, 0.6535, 0.2907], ["C", "2i", 0.3267, 0.3859, 0.0296], ["C", "2i", 0.4645, 0.1906, 0.0511], ["H", "2i", 0.088, 0.9398, 0.8048], ["H", "2i", 0.0858, 0.0394, 0.0796], ["H", "2i", 0.0987, 0.141, 0.1918], ["H", "2i", 0.0865, 0.2463, 0.6687], ["H", "2i", 0.1415, 0.0349, 0.4664], ["H", "2i", 0.1766, 0.2326, 0.8118], ["H", "2i", 0.2279, 0.9759, 0.6231], ["H", "2i", 0.2365, 0.2757, 0.4884], ["H", "2i", 0.2567, 0.5145, 0.8271], ["H", "2i", 0.3111, 0.8781, 0.3409], ["H", "2i", 0.3472, 0.1542, 0.7011], ["H", "2i", 0.3367, 0.712, 0.1944], ["H", "2i", 0.3979, 0.9157, 0.5102], ["H", "2i", 0.3988, 0.0923, 0.1033], ["H", "2i", 0.4018, 0.8446, 0.8958], ["H", "2i", 0.5045, 0.1726, 0.9608], ["O", "2i", 0.202, 0.4392, 0.6634], ["O", "2i", 0.2293, 0.7581, 0.5834], ["O", "2i", 0.3554, 0.2039, 0.2929], ["N", "2i", 0.1413, 0.6496, 0.0738], ["N", "2i", 0.2651, 0.4654, 0.122]], "relaxed_in": "r²SCAN+rVV10", "before_relaxation": {"source": "a measured one from the Crystallography Open Database", "space_group": "P-1", "cell": {"a": 7.703, "b": 8.409, "c": 11.454, "alpha": 69.97, "beta": 85.27, "gamma": 66.65}, "sites": [["C", "2i", 0.0039, 0.1306, 0.1284], ["C", "2i", 0.1224, 0.6848, 0.9545], ["C", "2i", 0.2007, 0.2602, 0.7111], ["C", "2i", 0.2343, 0.5011, 0.5393], ["C", "2i", 0.2365, 0.5296, 0.9206], ["C", "2i", 0.2499, 0.9263, 0.5446], ["C", "2i", 0.2506, 0.4097, 0.4565], ["C", "2i", 0.2534, 0.6715, 0.4972], ["C", "2i", 0.2844, 0.4852, 0.3318], ["C", "2i", 0.2925, 0.7432, 0.3749], ["C", "2i", 0.3049, 0.3742, 0.251], ["C", "2i", 0.3071, 0.6505, 0.2921], ["C", "2i", 0.3239, 0.3922, 0.0274], ["C", "2i", 0.4637, 0.2008, 0.0472], ["H", "2i", 0.0727, 0.9305, 0.8172], ["H", "2i", 0.0778, 0.0564, 0.0778], ["H", "2i", 0.09, 0.144, 0.1793], ["H", "2i", 0.1006, 0.255, 0.6668], ["H", "2i", 0.1546, 0.0153, 0.477], ["H", "2i", 0.1775, 0.2312, 0.7999], ["H", "2i", 0.2318, 0.9719, 0.6147], ["H", "2i", 0.2388, 0.2944, 0.4845], ["H", "2i", 0.2491, 0.5231, 0.839], ["H", "2i", 0.3094, 0.856, 0.3473], ["H", "2i", 0.3238, 0.1704, 0.7004], ["H", "2i", 0.3328, 0.7009, 0.208], ["H", "2i", 0.3768, 0.9098, 0.515], ["H", "2i", 0.409, 0.1134, 0.0969], ["H", "2i", 0.4212, 0.8206, 0.9086], ["H", "2i", 0.4951, 0.1837, 0.9665], ["O", "2i", 0.2012, 0.4406, 0.662], ["O", "2i", 0.2302, 0.7536, 0.5845], ["O", "2i", 0.3565, 0.2075, 0.2914], ["N", "2i", 0.1392, 0.6492, 0.0756], ["N", "2i", 0.2648, 0.4667, 0.1217]]}}, "values": {"formation_energy_eV_per_atom": -0.176, "energy_above_hull_meV_per_atom": 222, "cohesive_energy_eV_per_atom": 4.85, "band_gap_eV": 2.59, "gap_is_direct": false, "least_direct_gap_eV": 2.6, "density_g_per_cm3": 1.43, "volume_Å3_per_atom": 8.65, "magnetic_order": "none", "covalent_groups_of_non_metals_per_formula_unit": {"C14H16N2O3": 1}, "dimensions_of_bonding": 0, "is_polar": false, "nearest_neighbours_Å": {"C–H": 1.08, "C–O": 1.22, "C–N": 1.32, "C–C": 1.37, "N–N": 1.37}, "neighbours": {"C1 and C14": "3 H at 1.09 Å and 1 C at 1.48 Å", "C2 and C13": "1 N at 1.32 to 1.38 Å and 2 C at 1.37 to 1.48 Å", "C3 and C6": "3 H at 1.09 to 1.10 Å and 1 O at 1.42 to 1.43 Å", "C4 and C8": "1 O at 1.35 Å and 2 C at 1.38 to 1.41 Å", "C5, C7, C10 and C12": "1 H at 1.08 Å and 2 C at 1.37 to 1.42 Å (C–C–C 106 to 121°)", "C9": "3 C (1 at 1.39, 1 at 1.41 and 1 at 1.47 Å)", "C11": "1 O at 1.22 Å, 1 N at 1.41 Å and 1 C at 1.47 Å", "H1, H2, H3, H4, H5, H6, H7, H8, H9, H10, H11, H12, H13, H14, H15 and H16": "1 C at 1.08 to 1.10 Å", "O1 and O2": "2 C at 1.35 to 1.43 Å (116 to 117° apart)", "O3": "1 C at 1.22 Å", "N1": "1 C at 1.32 Å and 1 N at 1.37 Å (C–N–N 105°)", "N2": "1 N at 1.37 Å and 2 C at 1.38 and 1.41 Å"}, "lowest_mixture_of_other_formulas": [{"formula": "NH3·H2O", "space_group": "Pbca", "share_of_atoms": 0.4, "formation_energy_eV_per_atom": -0.675}, {"formula": "C", "share_of_atoms": 0.371}, {"formula": "CH4", "space_group": "I-43m", "share_of_atoms": 0.143, "formation_energy_eV_per_atom": -0.258, "structure_is_from": "the Materials Project"}, {"formula": "H2O", "space_group": "R-3", "share_of_atoms": 0.086, "formation_energy_eV_per_atom": -1.067, "structure_is_from": "the Materials Project"}], "energy_above_that_mixture_meV_per_atom": 222}, "measured": ["Measured at 120 K: a = 7.703 Å, b = 8.409 Å, c = 11.454 Å, α = 69.97°, β = 85.27° and γ = 66.65° (Saeed et al., Acta Crystallographica E, 2007; COD 2215649). The relaxed volume is 5.2% smaller. In the measured cell, the relaxed fractional coordinates put every atom but H within 0.08 Å of its measured place, and every H within 0.21 Å. A measured place of H is often rough, above all where it was found with X-rays, which hardly see H and put it too near the atom that it is bonded to."], "notes_on_the_results": {"notes": ["DFT reaches this structure both by itself and after a learned potential has taken the relaxation's first steps. No distortion of lower symmetry was looked for, except any that an order of spins or orbitals brings, so the crystal may be unstable against one.", "Its volume ends 5% smaller than in the measured structure from which it began. The calculation leaves out thermal and zero-point expansion.", "The strongest bonds, judged by their lengths, form separate C₁₄H₁₆O₃N₂ groups, and the shortest contact between those is H–H at 2.19 Å. Between atoms other than H it is C–O at 3.20 Å.", "No moments survive from a start with parallel spins.", "The band gap is indirect, from the zone-boundary point k = (0, 0.5, 0) to the zone-boundary point k = (0.5, 0.5, 0.5). The least direct gap lies at the zone-boundary point k = (0, 0.5, 0.5). Here k is in the reciprocal axes of the conventional cell."]}, "run_times": {"relaxation_and_ground_state": ["The learned potential PET-MAD, first guess at the structure, which DFT may not use (70 atoms): 52 s on 4 vCPUs (AMD EPYC).", "r²SCAN+rVV10 single point, 2 runs (70 atoms, 18 k-points, spin-polarised): 24 to 29 s each on 16 vCPUs (Intel Xeon).", "r²SCAN+rVV10 relaxation, 5 runs (70 atoms): from 10 s (18 k-points, 2 steps) to 83 s (18 k-points, 15 steps) on 16 vCPUs (Intel Xeon), summing to 3.1 min.", "r²SCAN+rVV10 single point with band energies, 3 runs (70 atoms, 18 k-points): from 28 s (bands at 30 k-points) to 44 s (bands at 69 k-points) on 16 vCPUs (Intel Xeon), summing to 1.9 min.", "Together these used 98 vCPU-minutes."]}}